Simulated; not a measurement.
{"material": "amorphous SiO₂/largely crystalline HfO₂ with an oxide layer of 75% Ho and 25% Ti", "family": "dipole layers between amorphous silica and largely crystalline hafnia", "design": {"dopant": "Ti", "codopant": "Ho", "share": 75}, "added_cations_1e14_per_cm2": {"Ho": 5.44, "Ti": 1.81}, "method": "Learned potentials made this structure. NEP89 quenched the two films, and PET-MAD relaxed them, and then, with every mass set to 25 u, melted the middle of the stack at 5000 K, held it at 3200 K for 4.5 ps, cooled it to 1400 K in 9 ps and then to 100 K, and relaxed it. r²SCAN in our DFT code at 500 eV (PAW, Γ point, dipole correction) then relaxed it for up to 12 steps, towards 0.12 eV/Å. Atoms tagged 0 stayed where the potentials put them, and those tagged 2 moved as one body. The undoped stacks' and crystalline oxides' values were calculated beforehand in our DFT code, with the same PAW files. A threshold shift is the vacuum step of a blank, which is the same stack with a layer of HfO₂, less this stack's. The learned potential is poor for open 4f shells, so it melted Y in place of Ho, and only the DFT relaxation tells the two apart. There Ho is trivalent, with its 4f electrons held in the core, so their levels are left out of the gap.", "check_against_measurements": "This method missed its check: for six elements, differences between mean shifts were 0.32 V off, where 0.25 was allowed and predicting no change gives 0.44. That supports a large change's direction, and not its size. The other quantities are unchecked. No measured shift was compared for Ho. Measured with Ti alone, in other stacks: about +0.25 V for 1 nm of its oxide (Maeng et al., Applied Physics Letters 96, 082905, 2010).", "limits": "There is no silicon channel, gate metal or fixed charge, and the layer was put at the interface by hand. The potentials have no explicit long-range electrostatics. PET-MAD's energies favour large dipoles more than r²SCAN's do, so it probably exaggerates differences between layers. The slab's free faces can set its gap. The melt's height is fixed by an assumed volume for each oxide, which the added thickness mostly repeats.", "note": "This is one small glass. Its step scatters from glass to glass by 0.6 to 1.2 V, depending on the layer, so only the mean of many is a prediction. A state's shares are as our DFT code divides it among the atoms, and another division would give other shares.", "caution": "Some of these results are doubtful; see the notes after them.", "zero_of_the_shifts": "The blank only adds HfO₂ to HfO₂, which should shift nothing, yet its vacuum step lies 0.26 ± 0.05 V from that of the stack with no layer, for an unknown cause. So the zero of these shifts is unsure by about that much, and those from the blank were mostly more negative than the measured ones. This layer's mean shift is negative from the blank and positive from the stack with no layer, so the calculation doesn't show which way it moves a threshold.", "threshold_shift_of_all_cells_V": {"mean": -0.199, "standard_error": 0.074, "cells": 127, "mean_from_the_stack_with_no_layer": 0.061}, "r2SCAN": {"vacuum_step_hafnia_less_silica_eV": -1.717, "slab_gap_eV": 3.266, "highest_filled_state_shares": {"O": 0.96, "Si": 0.02, "Hf": 0.0, "Ho": 0.02, "Ti": 0.0}, "lowest_empty_state_shares": {"O": 0.21, "Si": 0.0, "Hf": 0.02, "Ho": 0.01, "Ti": 0.76}, "threshold_shift_V": 0.197, "largest_force_left_eV_per_angstrom": 0.041, "dopants": {"Ho": {"effective_coordination_number": 4.92, "oxygen_bond_angstrom": 2.238, "share_of_its_oxygens_on_Si": 0.43, "share_of_its_oxygens_on_Hf": 0.43}, "Ti": {"effective_coordination_number": 4.16, "oxygen_bond_angstrom": 1.867, "share_of_its_oxygens_on_Si": 0.12, "share_of_its_oxygens_on_Hf": 0.5}}, "Si_O_Si_bridges": 43, "oxygens_on_one_Si": 10, "O_O_bonds": 0}, "structure_from_the_learned_potentials": {"cell_angstrom": [10.5, 10.5, 29.0], "elements": "O Si O Si O O O Si O O Si Si O O Si Si O Si O Si O O O O O O Si O O Si Si O Si O O O O O O O O O Si O Si Si Si Si O O O O O O O O Si Si O O O O Si Si O O Si O O O O Si O O Hf O Hf O O O O O O O Hf Hf O Hf O O O O O O O O O O O Hf O Hf O O O Hf Hf O Hf O Hf O O O O Hf O O O O O Hf Hf Hf O Hf O Hf O O O O O Hf Hf O Hf Hf Hf O Hf O Hf O O O Ho O Ho O Ho Ti O O Ho O Ho O O O Ti O Ho O O", "tags": "100110101110011100010110001110011100100000011001011110001000101100111110121121111111111222122111222222212111222122212121222111112221211222211122111111111111111111111", "positions_angstrom": [[6.222, 1.507, 12.266], [8.084, 5.656, 6.575], [2.458, 1.23, 7.772], [0.928, 1.588, 11.801], [4.052, 6.387, 9.986], [4.621, 7.228, 5.48], [2.601, 3.205, 9.753], [8.967, 0.831, 7.16], [3.353, 7.512, 12.548], [6.201, 8.004, 10.535], [3.108, 3.554, 11.256], [7.81, 8.662, 6.777], [7.625, 8.585, 8.41], [8.192, 6.401, 10.589], [3.026, 6.558, 11.282], [6.651, 9.226, 9.568], [8.011, 5.58, 8.204], [2.859, 3.557, 5.742], [8.404, 7.239, 6.249], [7.206, 7.177, 11.572], [5.014, 1.647, 7.218], [5.632, 0.603, 15.628], [0.924, 0.566, 13.024], [6.356, 9.006, 6.145], [0.539, 3.223, 7.94], [4.599, 8.04, 7.944], [6.15, 2.714, 11.193], [9.612, 4.414, 10.281], [6.36, 6.407, 12.697], [5.016, 5.669, 5.895], [3.93, 6.607, 8.37], [7.289, 10.261, 10.663], [1.215, 7.394, 9.172], [2.737, 5.039, 11.758], [9.648, 1.973, 6.211], [4.716, 5.544, 7.472], [1.167, 0.846, 10.341], [10.43, 6.488, 8.928], [6.643, 5.344, 5.81], [5.637, 10.237, 8.734], [2.336, 6.854, 8.128], [2.965, 3.714, 7.354], [6.07, 1.26, 8.365], [7.498, 3.558, 11.513], [4.16, 0.057, 15.891], [10.417, 3.417, 6.421], [4.815, 8.59, 6.415], [9.341, 9.304, 12.475], [9.85, 0.458, 8.454], [9.927, 9.589, 10.98], [8.408, 0.072, 13.007], [2.209, 2.547, 12.147], [1.655, 7.178, 10.702], [3.967, 4.629, 5.148], [7.546, 1.38, 7.718], [0.984, 8.976, 9.02], [6.92, 0.052, 12.254], [3.644, 0.997, 6.63], [3.87, 9.921, 6.2], [9.304, 4.615, 6.191], [4.714, 3.432, 11.45], [1.226, 3.705, 5.439], [9.08, 5.714, 9.46], [9.138, 3.706, 11.694], [8.76, 9.914, 6.372], [3.258, 1.998, 5.383], [0.183, 10.23, 9.671], [8.25, 8.117, 12.388], [6.059, 2.242, 9.642], [9.482, 4.338, 13.149], [10.346, 8.726, 13.637], [2.073, 2.758, 8.306], [8.576, 6.004, 15.545], [3.161, 9.082, 22.031], [8.447, 3.65, 18.388], [5.934, 9.546, 12.972], [1.408, 7.968, 22.316], [1.338, 7.678, 20.075], [10.106, 2.353, 18.314], [1.697, 10.408, 19.535], [6.711, 2.323, 18.199], [10.111, 10.101, 18.327], [4.947, 2.463, 20.131], [10.135, 4.867, 18.051], [3.231, 1.145, 19.706], [3.095, 6.38, 19.656], [4.859, 10.394, 19.974], [10.159, 0.055, 23.419], [8.408, 4.152, 23.845], [4.907, 4.152, 23.852], [3.192, 7.844, 18.216], [8.41, 1.346, 23.794], [1.411, 9.406, 23.843], [4.887, 7.679, 20.199], [8.373, 5.148, 19.851], [1.434, 5.159, 19.851], [10.158, 9.082, 22.03], [8.407, 9.404, 23.845], [4.908, 6.595, 23.795], [3.16, 5.302, 23.421], [10.156, 1.305, 21.834], [3.161, 0.051, 23.422], [1.406, 6.596, 23.788], [8.379, 2.442, 20.168], [1.405, 1.348, 23.791], [10.193, 0.992, 19.758], [10.14, 6.29, 19.66], [1.45, 2.399, 20.152], [6.659, 0.053, 23.421], [3.161, 3.832, 22.03], [8.407, 2.717, 22.319], [8.38, 10.407, 20.025], [6.655, 3.833, 22.031], [3.16, 1.305, 21.839], [4.909, 9.403, 23.848], [1.286, 3.654, 18.432], [6.653, 6.556, 21.839], [6.675, 10.224, 18.168], [6.656, 9.084, 22.029], [1.233, 6.272, 15.575], [10.158, 6.554, 21.835], [8.407, 7.968, 22.319], [6.657, 5.301, 23.423], [1.283, 8.894, 18.177], [4.835, 5.203, 19.715], [8.38, 8.99, 18.474], [10.088, 7.6, 18.053], [4.982, 8.938, 18.567], [1.411, 4.154, 23.845], [3.16, 6.555, 21.837], [4.912, 1.346, 23.797], [3.835, 9.202, 15.081], [8.41, 6.593, 23.789], [5.012, 3.651, 18.38], [6.658, 6.285, 19.694], [10.16, 3.83, 22.03], [4.909, 7.965, 22.32], [1.41, 2.716, 22.317], [10.16, 5.302, 23.418], [8.427, 7.654, 20.138], [6.693, 1.046, 19.79], [3.176, 2.518, 18.14], [4.908, 2.715, 22.322], [6.657, 1.307, 21.837], [8.415, 9.364, 16.427], [2.997, 5.098, 17.745], [10.1, 4.449, 15.201], [9.983, 2.31, 11.65], [9.802, 7.843, 15.621], [4.708, 6.362, 15.544], [7.496, 0.915, 16.323], [3.083, 2.872, 15.977], [4.903, 3.445, 16.376], [2.997, 4.297, 14.867], [1.829, 9.586, 14.145], [8.28, 3.272, 16.239], [6.653, 5.018, 15.707], [6.681, 4.918, 17.949], [3.045, 1.146, 15.323], [3.856, 10.342, 17.509], [2.962, 5.774, 15.925], [1.147, 9.092, 16.213], [5.069, 7.809, 13.749], [6.606, 7.685, 18.241], [1.303, 3.24, 16.418]]}, "structure_after_r2SCAN": {"cell_angstrom": [10.5, 10.5, 29.0], "elements": "O Si O Si O O O Si O O Si Si O O Si Si O Si O Si O O O O O O Si O O Si Si O Si O O O O O O O O O Si O Si Si Si Si O O O O O O O O Si Si O O O O Si Si O O Si O O O O Si O O Hf O Hf O O O O O O O Hf Hf O Hf O O O O O O O O O O O Hf O Hf O O O Hf Hf O Hf O Hf O O O O Hf O O O O O Hf Hf Hf O Hf O Hf O O O O O Hf Hf O Hf Hf Hf O Hf O Hf O O O Ho O Ho O Ho Ti O O Ho O Ho O O O Ti O Ho O O", "tags": "100110101110011100010110001110011100100000011001011110001000101100111110121121111111111222122111222222212111222122212121222111112221211222211122111111111111111111111", "positions_angstrom": [[6.293, 1.573, 12.263], [8.084, 5.656, 6.575], [2.458, 1.23, 7.772], [0.824, 1.536, 11.768], [4.05, 6.388, 9.986], [4.621, 7.228, 5.48], [2.6, 3.157, 9.758], [8.967, 0.831, 7.16], [3.331, 7.478, 12.504], [6.28, 7.92, 10.51], [3.028, 3.521, 11.27], [7.81, 8.662, 6.777], [7.625, 8.585, 8.41], [8.386, 6.382, 10.616], [2.978, 6.531, 11.234], [6.642, 9.202, 9.552], [8.011, 5.58, 8.204], [2.859, 3.557, 5.742], [8.404, 7.239, 6.249], [7.303, 7.084, 11.524], [5.014, 1.647, 7.218], [5.752, 0.504, 15.122], [0.78, 0.505, 12.97], [6.356, 9.006, 6.145], [0.539, 3.223, 7.94], [4.599, 8.04, 7.944], [6.087, 2.735, 11.156], [9.568, 4.256, 10.02], [6.5, 6.223, 12.632], [5.016, 5.669, 5.895], [3.93, 6.607, 8.37], [7.278, 10.272, 10.615], [1.206, 7.4, 9.149], [2.639, 5.026, 11.673], [9.648, 1.973, 6.211], [4.716, 5.544, 7.472], [1.177, 0.791, 10.339], [10.43, 6.488, 8.928], [6.643, 5.344, 5.81], [5.637, 10.237, 8.734], [2.336, 6.854, 8.128], [2.965, 3.714, 7.354], [6.07, 1.26, 8.365], [7.436, 3.607, 11.352], [4.286, -0.026, 15.394], [10.417, 3.417, 6.421], [4.815, 8.59, 6.415], [9.317, 9.298, 12.357], [9.85, 0.458, 8.454], [9.773, 9.615, 10.844], [8.333, 0.027, 13.021], [2.061, 2.551, 12.14], [1.635, 7.212, 10.685], [3.967, 4.629, 5.148], [7.546, 1.38, 7.718], [0.984, 8.976, 9.02], [6.865, 0.071, 12.167], [3.644, 0.997, 6.63], [3.87, 9.921, 6.2], [9.304, 4.615, 6.191], [4.637, 3.388, 11.513], [1.226, 3.705, 5.439], [9.116, 5.67, 9.394], [9.092, 3.64, 11.455], [8.76, 9.914, 6.372], [3.258, 1.998, 5.383], [0.171, 10.226, 9.631], [8.171, 8.135, 12.409], [5.962, 2.239, 9.63], [9.52, 4.399, 12.784], [10.486, 8.589, 13.206], [2.073, 2.758, 8.306], [8.616, 5.804, 15.084], [3.243, 8.753, 21.251], [8.516, 3.36, 17.627], [5.783, 9.586, 12.725], [1.49, 7.639, 21.536], [1.414, 7.371, 19.332], [10.202, 2.082, 17.541], [1.751, 10.142, 18.846], [6.814, 2.047, 17.438], [10.174, 9.834, 17.577], [5.031, 2.142, 19.349], [10.22, 4.591, 17.275], [3.345, 0.846, 18.886], [3.177, 6.087, 18.884], [4.965, 10.061, 19.298], [10.241, -0.274, 22.639], [8.49, 3.823, 23.065], [4.988, 3.823, 23.073], [3.267, 7.625, 17.498], [8.492, 1.017, 23.014], [1.493, 9.077, 23.063], [4.982, 7.362, 19.424], [8.457, 4.846, 19.095], [1.5, 4.867, 19.123], [10.24, 8.753, 21.25], [8.489, 9.075, 23.065], [4.99, 6.266, 23.016], [3.242, 4.973, 22.641], [10.238, 0.976, 21.055], [3.243, -0.278, 22.642], [1.488, 6.267, 23.008], [8.47, 2.137, 19.395], [1.486, 1.019, 23.012], [10.271, 0.722, 18.986], [10.202, 5.979, 18.901], [1.545, 2.105, 19.381], [6.741, -0.276, 22.642], [3.243, 3.503, 21.25], [8.489, 2.388, 21.539], [8.456, 10.111, 19.279], [6.737, 3.504, 21.252], [3.242, 0.976, 21.059], [4.991, 9.074, 23.069], [1.379, 3.373, 17.709], [6.735, 6.227, 21.06], [6.747, 9.931, 17.421], [6.738, 8.755, 21.249], [1.244, 6.065, 14.975], [10.24, 6.225, 21.055], [8.489, 7.639, 21.539], [6.739, 4.972, 22.643], [1.339, 8.618, 17.546], [4.903, 4.9, 18.926], [8.434, 8.716, 17.741], [10.161, 7.329, 17.344], [5.062, 8.663, 17.842], [1.493, 3.825, 23.065], [3.242, 6.226, 21.058], [4.994, 1.017, 23.018], [3.968, 9.003, 14.829], [8.492, 6.264, 23.009], [5.163, 3.351, 17.604], [6.734, 5.988, 18.9], [10.242, 3.501, 21.25], [4.99, 7.636, 21.54], [1.492, 2.387, 21.538], [10.242, 4.973, 22.638], [8.494, 7.346, 19.376], [6.768, 0.74, 19.013], [3.262, 2.338, 17.382], [4.99, 2.386, 21.542], [6.739, 0.978, 21.058], [8.51, 9.085, 15.706], [2.99, 4.907, 17.02], [10.177, 4.27, 14.782], [9.852, 2.194, 11.518], [9.912, 7.543, 15.025], [4.821, 6.199, 15.069], [7.743, 0.647, 15.463], [3.177, 2.73, 15.228], [4.982, 3.267, 15.619], [3.112, 4.218, 14.198], [1.981, 9.399, 13.691], [8.4, 3.003, 15.523], [6.732, 4.875, 14.896], [6.779, 4.647, 17.199], [3.17, 0.935, 14.664], [3.941, 10.318, 17.014], [3.011, 5.654, 15.287], [1.276, 8.828, 15.597], [5.17, 7.748, 13.509], [6.676, 7.409, 17.48], [1.403, 3.028, 15.681]]}, "notes_on_the_results": {"known_limit": "Where our DFT code holds a lanthanide's 4f shell in the core, it uses pslibrary's PAW files with an added f projector. That projector was set by agreement with VASP, so a repeat in VASP isn't wholly independent. "}, "run_times": ["melt and quench of 2 cells with the learned potential PET-MAD, 64 runs (165 atoms): 2,099 to 6,058 s each on 4 vCPUs (AMD EPYC, Intel Xeon).", "r²SCAN relaxation in our DFT code, 128 runs (165 atoms): 140 to 911 s each on 16 vCPUs (AMD EPYC, Intel Xeon).", "HSE06 single point in our DFT code, 4 runs (165 atoms): 481 to 736 s each on 16 vCPUs (AMD EPYC)."]}